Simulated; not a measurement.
{"material": "amorphous Ge₁₁Te₇₁Se₁₈", "family": "infrared chalcogenide glasses", "design": {"base": "Te", "second": "Se", "second_percent": 18, "third": "Ge", "third_percent": 11, "fourth": null, "fourth_percent": 0}, "nominal_atomic_percent": {"Ge": 11.0, "Se": 18.0, "Te": 71.0}, "method": "One cell of this glass, which learned potentials quenched from the melt and DFT then relaxed. One cell's values scatter about the glass's. The melts were cooled under a load, which was chosen to bring six trial glasses near their measured densities. So fast a quench leaves more disorder than a real glass has, and the composition may really crystallise or unmix. VASP then calculated the cells in r²SCAN+rVV10 at one k-point, without spin. A cell counts as relaxed if no force is over 0.15 eV/Å. A learned potential proposes how the ions follow a strain or a field, and directions in which it slides are pinned. That can leave one cell's modulus a fifth too high. The moduli are Voigt's averages, an upper bound. Neighbours are counted within 0.4 Å of the sum of their covalent radii but not across four-membered rings, and their means are over the atoms. The mean bond length averages each kind of bond's median. The formation energy is from the elements' crystals and molecules, whose runs had their own cutoff and k-meshes, with no correction. The electrons' responses are plain r²SCAN's. The spectrum is of independent electrons on a finer mesh, with the empty bands raised by HSE06's shift. Tauc's line is fitted where α is 100,000 to 400,000 per cm. The index is at 1550 nm, from that spectrum alone. The index leaves out the defects' absorption, below the Tauc gap or under 0.25 eV in r²SCAN. A nearly gapless cell's index can be a fifth from the others'.", "check_against_measurements": {"summary": "Against measurements on chalcogenide films and glasses, this method's mean error, and its root-mean-square error in a change, were: density 3% low and 4% (32 cases, and 1 with no value); Young's modulus 14% low and 20% (32 cases); index 7% high and 11% (18 cases); dielectric constant κ 4% high and 24% (8 cases, and 2 with no value); Tauc gap 22% low and 29% (27 cases). Over amorphous materials of all sorts, they were 1% high and 2% for 50 bond lengths, and 1% high and 13% for 53 coordination numbers. Between like materials the Tauc gap did no better than predicting no change. There were too few cases to judge dielectric constant κ. No formation energy or thermal conductivity was compared.", "properties": {"density": {"bar": "met", "least_change_taken_as_resolved": "10%"}, "Young's modulus": {"bar": "missed, with an error in a change of 20%, against a bar of 13% and 44% for predicting no change", "least_change_taken_as_resolved": "22%"}, "refractive index": {"bar": "missed, with an error in a change of 11%, against a bar of 3.5% and 22% for predicting no change", "least_change_taken_as_resolved": "13%"}, "mean bond length": {"bar": "missed, with an error in a change of 2.7% among films, against a bar of 2% and 22% for predicting no change", "least_change_taken_as_resolved": "4%"}, "mean coordination number": {"bar": "missed, with an error in a change of 13% (15% among films), against a bar of 10% and 69% for predicting no change", "least_change_taken_as_resolved": "17%"}}, "failed": {"Tauc gap, between like materials": "an error in a change of 29%, against a bar of 9% and 24% for predicting no change"}}, "atoms_in_the_cell": {"Ge": 11, "Se": 18, "Te": 71}, "density_g_per_cm3": 5.326, "youngs_modulus_gpa": 18.162, "mean_coordination": 2.44, "mean_bond_length_angstrom": 2.702, "formation_energy_ev_per_atom": 0.044, "refractive_index": 4.33, "tauc_gap_ev": 0.694, "bulk_modulus_gpa": 14.53, "shear_modulus_gpa": 7.03, "hse06_gap_between_levels_at_gamma_ev": 0.874, "failures": ["It gave no response to a field. The electrons didn't reach self-consistency."], "structure_from_the_learned_potential": {"cubic_cell_side_angstrom": 15.104, "positions_angstrom": {"Ge": [[10.601, 12.804, 6.728], [7.27, 7.704, 6.203], [11.953, 11.031, 4.666], [10.575, 9.892, 13.179], [13.365, 7.252, 9.483], [8.594, 13.375, 8.874], [6.389, 10.549, 8.302], [6.158, 1.857, 0.885], [8.568, 15.089, 2.527], [5.263, 14.612, 3.716], [13.655, 8.753, 13.159]], "Se": [[6.629, 12.833, 7.634], [10.818, 14.497, 2.721], [12.956, 11.381, 2.523], [9.666, 11.624, 4.885], [10.271, 11.685, 8.812], [4.359, 0.602, 1.799], [8.289, 9.21, 7.734], [5.882, 1.177, 5.354], [12.876, 12.72, 6.087], [9.671, 14.903, 7.375], [11.786, 8.292, 14.536], [7.172, 13.3, 3.206], [5.332, 2.848, 14.024], [14.153, 6.904, 11.728], [8.374, 5.617, 5.962], [8.084, 0.591, 0.291], [7.134, 8.582, 4.042], [0.51, 9.159, 14.474]], "Te": [[5.035, 6.866, 7.228], [11.404, 13.895, 14.328], [8.415, 14.068, 11.403], [6.362, 5.218, 14.622], [8.459, 8.382, 12.418], [0.795, 11.482, 12.065], [6.612, 4.173, 7.357], [1.18, 3.895, 0.541], [14.603, 13.382, 8.882], [14.042, 5.5, 0.694], [4.733, 4.853, 11.039], [12.237, 3.564, 11.944], [5.494, 1.28, 8.731], [0.708, 8.147, 6.451], [14.495, 5.108, 8.563], [5.062, 13.159, 13.88], [7.87, 4.875, 9.81], [6.374, 10.736, 10.919], [1.187, 1.933, 9.866], [0.048, 7.947, 1.623], [0.479, 0.065, 5.584], [8.442, 7.481, 0.484], [12.185, 2.535, 0.267], [12.834, 10.843, 11.892], [9.442, 6.466, 2.977], [4.249, 9.715, 6.899], [1.811, 6.617, 8.464], [0.855, 14.33, 11.181], [3.108, 0.651, 6.759], [3.408, 6.607, 14.79], [2.085, 5.549, 11.776], [11.61, 1.928, 2.975], [2.721, 3.44, 6.866], [11.406, 8.393, 2.68], [11.638, 3.967, 9.041], [2.41, 6.101, 3.546], [12.768, 1.49, 6.142], [3.323, 11.456, 0.758], [3.876, 1.715, 10.913], [14.049, 9.429, 8.208], [1.944, 10.137, 2.938], [0.111, 12.104, 3.591], [1.012, 3.221, 12.832], [2.258, 10.349, 10.054], [2.622, 15.018, 13.779], [1.761, 12.184, 7.963], [13.778, 0.497, 14.527], [4.193, 8.844, 13.272], [3.557, 13.064, 4.824], [11.173, 3.84, 6.048], [13.132, 1.463, 8.942], [4.391, 7.582, 2.166], [7.032, 3.903, 2.278], [0.089, 4.008, 4.795], [12.337, 8.558, 5.317], [8.123, 2.025, 4.229], [11.284, 13.976, 11.568], [5.018, 7.651, 10.821], [9.304, 4.865, 14.453], [10.11, 6.161, 11.93], [5.189, 13.3, 11.009], [9.896, 2.333, 12.785], [9.486, 11.558, 14.958], [1.295, 13.484, 0.558], [8.114, 2.094, 10.576], [5.571, 10.684, 4.615], [6.807, 10.78, 14.371], [12.736, 4.835, 3.686], [4.093, 4.011, 4.474], [10.824, 7.004, 9.129], [0.717, 1.702, 3.383]]}}, "structure_relaxed_by_dft": {"cubic_cell_side_angstrom": 15.207, "positions_angstrom": {"Ge": [[10.734, 12.705, 6.747], [7.335, 7.734, 6.378], [12.094, 11.005, 4.557], [10.752, 10.029, 12.807], [13.399, 7.277, 9.338], [8.809, 13.349, 9.028], [6.51, 10.382, 8.959], [6.266, 1.823, 0.939], [8.595, 15.128, 2.746], [5.326, 14.774, 3.866], [13.896, 8.819, 13.086]], "Se": [[6.674, 12.773, 8.193], [10.831, 14.434, 2.921], [12.959, 11.542, 2.385], [9.787, 11.503, 4.91], [10.48, 11.651, 8.89], [4.442, 0.612, 1.903], [8.401, 9.299, 7.777], [5.905, 1.223, 5.536], [13.012, 12.647, 6.064], [9.752, 14.796, 7.351], [11.967, 8.576, 14.393], [7.222, 13.385, 3.551], [5.561, 2.72, 14.069], [14.223, 6.985, 11.567], [8.274, 5.523, 6.17], [8.189, 0.497, 0.488], [7.414, 8.547, 4.104], [0.671, 8.58, 14.434]], "Te": [[4.959, 7.086, 7.233], [11.701, 13.839, 14.365], [8.713, 14.284, 11.487], [6.348, 5.146, 14.645], [8.506, 8.425, 12.599], [1.184, 11.578, 12.184], [6.448, 4.387, 7.648], [0.894, 3.93, 0.457], [14.719, 13.372, 8.907], [13.818, 5.449, 0.774], [4.706, 4.905, 11.078], [12.197, 3.703, 11.982], [5.319, 1.107, 9.162], [0.765, 7.98, 6.215], [14.539, 5.072, 8.527], [4.965, 14.189, 13.851], [7.857, 5.008, 10.069], [6.574, 11.005, 11.927], [0.78, 2.025, 9.882], [14.965, 7.929, 1.519], [0.677, 0.037, 5.447], [8.469, 7.649, 0.197], [12.148, 2.359, 0.37], [13.676, 11.05, 11.761], [9.133, 6.817, 3.236], [4.433, 9.952, 7.198], [1.737, 6.556, 8.391], [0.857, 14.558, 11.041], [3.126, 0.676, 6.999], [3.565, 6.491, 14.81], [2.059, 5.721, 11.775], [11.719, 1.668, 3.011], [2.737, 3.461, 6.974], [11.311, 8.341, 2.54], [11.598, 3.954, 9.109], [2.417, 6.044, 3.501], [13.003, 1.521, 6.302], [3.298, 11.838, 0.696], [3.57, 2.024, 11.067], [14.202, 9.355, 7.918], [1.814, 10.252, 2.534], [0.015, 12.168, 3.429], [0.776, 3.483, 12.855], [2.303, 10.277, 10.052], [2.47, 0.253, 13.886], [1.739, 12.127, 7.954], [13.952, 0.609, 14.515], [4.634, 8.766, 13.458], [3.479, 13.125, 4.728], [11.215, 3.717, 6.103], [13.049, 1.317, 9.069], [4.346, 7.597, 2.101], [7.041, 3.924, 2.264], [0.064, 4.029, 4.77], [12.611, 8.508, 5.055], [8.112, 2.052, 4.305], [11.571, 14.132, 11.623], [4.935, 7.762, 10.842], [9.427, 5.029, 14.657], [10.296, 6.145, 12.054], [5.454, 13.578, 11.111], [9.925, 2.348, 12.925], [9.848, 11.523, 14.907], [1.208, 13.747, 0.568], [8.196, 2.149, 10.69], [5.096, 10.827, 4.626], [7.072, 11.648, 14.682], [12.758, 4.792, 3.809], [4.151, 4.051, 4.599], [10.808, 6.837, 9.135], [0.721, 1.755, 3.286]]}}, "run_times": ["melt and quench on a learned NEP in LAMMPS, and an anneal on PET-MAD-S 1.6, 6 runs (100 atoms): 720 to 856 s each on 4 vCPUs (AMD EPYC).", "r²SCAN+rVV10 relaxation in VASP, 6 runs (100 atoms): 771 to 2,138 s each on 16 vCPUs (AMD EPYC, Intel Xeon).", "a step, with no result, 4 runs: 117 to 9,683 s each on 16 vCPUs (AMD EPYC, Intel Xeon).", "r²SCAN+rVV10 elastic constants in VASP, 6 runs (100 atoms): 1,116 to 2,487 s each on 16 vCPUs (AMD EPYC, Intel Xeon).", "HSE06 levels in VASP, 4 runs (100 atoms): 182 to 342 s each on 16 vCPUs (AMD EPYC, Intel Xeon).", "r²SCAN optical spectrum in VASP, 4 runs (100 atoms): 565 to 1,381 s each on 16 vCPUs (AMD EPYC, Intel Xeon)."]}